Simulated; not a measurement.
{"material": "amorphous Si₆₆Al₁₈La₁₆ oxynitride with 59% N", "family": "silicate glasses and oxynitrides", "design": {"base": "Si", "second": "La", "second_percent": 16, "third": "Al", "third_percent": 18, "fourth": null, "fourth_percent": 0, "nitrogen": 59}, "nominal_atomic_percent": {"Al": 7.46, "La": 6.63, "N": 34.55, "O": 24.01, "Si": 27.35}, "method": "One cell of this glass, which learned potentials quenched from the melt and DFT then relaxed. One cell's values scatter about the glass's. Springs kept the hot anions from pairing. So fast a quench leaves more disorder than a real glass has, and the composition may really crystallise or unmix. VASP then calculated the cells in r²SCAN+rVV10 at one k-point, without spin. A cell counts as relaxed if no force is over 0.15 eV/Å. A learned potential proposes how the ions follow a strain or a field, and directions in which it slides are pinned. That can leave one cell's modulus a fifth too high. The moduli are Voigt's averages, an upper bound. Neighbours are counted within 1.32 times the cation's usual distance to its three nearest anions, and their means are over the cations. The mean bond length averages each kind of bond's median. The formation energy is from the elements' crystals and molecules, whose runs had their own cutoff and k-meshes, with no correction. ε∞ and the Born charges are plain r²SCAN's. The spectrum is VASP's r²SCAN+U, with a U of 3 eV on La's 4f shell, in Dudarev's form. It is of independent electrons on a 2×2×2 mesh, with the empty bands raised by HSE06's shift from r²SCAN+U's levels. Tauc's line is fitted where α is 30,000 to 200,000 per cm, and no gap is given where it ends well below the cells' lowest transitions. The index is at 633 nm, from ε∞ in a finite field, with that spectrum's dispersion.", "check_against_measurements": {"summary": "Against measurements on dense films and bulk glasses of oxides and oxynitrides, this method's mean error, and its root-mean-square error in a change, were: density 1% low and 5% (45 cases); Young's modulus 18% low and 21% (29 cases); index 1% high and 3% (34 cases); dielectric constant κ 3% low and 37% (76 cases); Tauc gap 13% low and 23% (31 cases, and 1 with no value). Over amorphous materials of all sorts, they were 1% high and 2% for 50 bond lengths, and 1% high and 13% for 53 coordination numbers. No formation energy or thermal conductivity was compared. Those cases had no U on La, so the Tauc gap and the index with it haven't been compared with measurements.", "properties": {"density": {"bar": "met", "least_change_taken_as_resolved": "12%"}, "Young's modulus": {"bar": "missed, with an error in a change of 21% (23% among films), against a bar of 11% and 64% for predicting no change", "least_change_taken_as_resolved": "26%"}, "refractive index": {"bar": "missed, with an error in a change of 4.1% among films, against a bar of 3.5% and 19% for predicting no change", "least_change_taken_as_resolved": "7%"}, "dielectric constant κ": {"bar": "missed, with an error in a change of 37% (45% among films), against a bar of 15% and 90% for predicting no change", "least_change_taken_as_resolved": "45%"}, "Tauc gap": {"bar": "missed, with an error in a change of 23%, against a bar of 9% and 39% for predicting no change", "least_change_taken_as_resolved": "26%"}, "mean bond length": {"bar": "missed, with an error in a change of 2.7% among films, against a bar of 2% and 22% for predicting no change", "least_change_taken_as_resolved": "4%"}, "mean coordination number": {"bar": "missed, with an error in a change of 13% (15% among films), against a bar of 10% and 69% for predicting no change", "least_change_taken_as_resolved": "17%"}}}, "atoms_in_the_cell": {"Al": 8, "La": 6, "N": 34, "O": 24, "Si": 27}, "density_g_per_cm3": 3.574, "youngs_modulus_gpa": 171.696, "mean_coordination": 4.512, "mean_bond_length_angstrom": 1.941, "formation_energy_ev_per_atom": -2.007, "static_dielectric_constant": 9.246, "refractive_index": 1.919, "tauc_gap_ev": 4.337, "bulk_modulus_gpa": 120.885, "shear_modulus_gpa": 67.957, "electronic_dielectric_constant": 3.58, "hse06_gap_between_levels_at_gamma_ev": 4.287, "failures": [], "structure_from_the_learned_potential": {"cubic_cell_side_angstrom": 10.733, "positions_angstrom": {"Al": [[4.22, 1.56, 4.61], [9.808, 10.316, 10.603], [5.748, 2.832, 0.347], [7.533, 4.211, 1.786], [8.111, 1.035, 1.936], [5.88, 8.397, 6.172], [0.31, 6.104, 8.348], [4.092, 6.382, 5.865]], "La": [[8.772, 2.672, 8.989], [10.31, 0.327, 5.246], [3.399, 9.326, 4.037], [6.371, 4.062, 5.42], [8.771, 7.032, 6.195], [10.646, 7.886, 2.77]], "N": [[5.111, 3.869, 9.612], [3.606, 3.252, 5.178], [1.946, 1.683, 1.339], [3.869, 10.23, 8.372], [0.503, 6.907, 6.61], [6.293, 9.665, 4.906], [8.524, 10.555, 9.18], [5.977, 6.776, 5.114], [3.271, 4.24, 2.411], [9.935, 9.44, 6.99], [7.527, 5.418, 3.262], [10.019, 6.232, 1.042], [7.011, 8.238, 2.605], [0.6, 3.652, 0.874], [7.357, 10.463, 0.916], [5.921, 9.386, 9.776], [3.803, 0.65, 3.149], [8.809, 4.172, 5.37], [10.324, 2.246, 6.913], [8.1, 0.328, 3.684], [0.358, 1.923, 9.451], [4.377, 5.009, 7.106], [3.452, 10.077, 0.605], [4.389, 2.141, 7.518], [9.014, 8.555, 4.492], [6.765, 3.764, 7.708], [2.591, 5.863, 4.757], [7.256, 8.573, 7.551], [7.579, 7.541, 10.539], [6.493, 1.6, 9.619], [10.409, 6.001, 4.144], [4.065, 8.101, 6.501], [3.644, 7.993, 9.426], [9.411, 8.797, 0.866]], "O": [[0.79, 4.374, 5.867], [9.927, 4.752, 7.846], [1.695, 8.828, 7.835], [1.181, 9.235, 5.219], [6.017, 1.739, 4.948], [9.785, 1.176, 0.902], [0.817, 10.123, 10.572], [4.972, 6.423, 2.659], [1.58, 9.534, 2.418], [2.085, 3.402, 7.759], [1.38, 3.376, 3.576], [5.792, 4.439, 1.31], [6.065, 6.512, 8.607], [1.737, 6.024, 9.301], [8.593, 4.155, 0.237], [7.932, 0.418, 6.478], [1.864, 0.927, 7.255], [9.86, 7.158, 9.132], [7.16, 2.475, 1.65], [4.516, 1.795, 0.784], [3.71, 5.935, 0.381], [3.773, 0.265, 5.757], [9.355, 3.951, 2.555], [1.841, 7.77, 0.624]], "Si": [[4.241, 9.551, 9.915], [6.418, 6.744, 3.402], [2.692, 6.864, 10.264], [3.488, 3.529, 6.923], [5.664, 2.628, 8.547], [1.001, 2.146, 7.934], [6.687, 7.949, 9.133], [5.577, 4.971, 8.412], [7.661, 9.271, 3.852], [7.004, 0.466, 5.064], [1.873, 9.412, 0.818], [3.495, 0.699, 7.307], [1.859, 3.283, 1.987], [0.935, 5.88, 5.291], [2.73, 4.239, 4.08], [8.438, 9.907, 7.597], [7.652, 8.76, 1.077], [9.129, 4.937, 3.881], [6.978, 0.011, 10.012], [0.647, 8.626, 6.651], [0.556, 1.963, 0.361], [9.965, 4.593, 1.073], [3.48, 0.867, 1.519], [3.296, 8.664, 7.89], [10.101, 3.841, 6.436], [4.41, 5.26, 1.647], [9.325, 7.283, 10.662]]}}, "structure_relaxed_by_dft": {"cubic_cell_side_angstrom": 10.742, "positions_angstrom": {"Al": [[4.234, 1.566, 4.63], [9.82, 10.322, 10.617], [5.757, 2.838, 0.348], [7.542, 4.224, 1.78], [8.109, 1.046, 1.941], [5.878, 8.407, 6.185], [0.291, 6.096, 8.351], [4.085, 6.387, 5.872]], "La": [[8.773, 2.657, 8.977], [10.284, 0.279, 5.207], [3.426, 9.334, 4.044], [6.376, 4.083, 5.431], [8.793, 7.081, 6.168], [10.667, 7.885, 2.756]], "N": [[5.123, 3.877, 9.626], [3.614, 3.261, 5.18], [1.949, 1.671, 1.354], [3.899, 10.229, 8.376], [0.512, 6.915, 6.626], [6.305, 9.676, 4.923], [8.538, 10.568, 9.198], [5.973, 6.799, 5.11], [3.276, 4.246, 2.412], [9.929, 9.415, 6.993], [7.536, 5.438, 3.26], [10.017, 6.231, 1.051], [7.002, 8.252, 2.613], [0.608, 3.65, 0.872], [7.368, 10.473, 0.924], [5.939, 9.386, 9.797], [3.819, 0.648, 3.164], [8.809, 4.152, 5.359], [10.34, 2.23, 6.9], [8.088, 0.351, 3.698], [0.343, 1.932, 9.456], [4.383, 5.013, 7.113], [3.468, 10.082, 0.612], [4.383, 2.146, 7.538], [9.058, 8.628, 4.451], [6.769, 3.76, 7.72], [2.588, 5.874, 4.758], [7.256, 8.595, 7.563], [7.575, 7.536, 10.552], [6.488, 1.594, 9.635], [10.392, 6.029, 4.168], [4.055, 8.11, 6.497], [3.654, 7.993, 9.433], [9.414, 8.793, 0.86]], "O": [[0.777, 4.382, 5.851], [9.93, 4.744, 7.834], [1.7, 8.849, 7.871], [1.194, 9.242, 5.244], [6.022, 1.751, 4.991], [9.794, 1.173, 0.912], [0.821, 10.156, 10.607], [4.973, 6.421, 2.666], [1.599, 9.53, 2.431], [2.076, 3.407, 7.759], [1.379, 3.386, 3.57], [5.801, 4.455, 1.302], [6.099, 6.508, 8.577], [1.73, 6.025, 9.296], [8.612, 4.15, 0.221], [7.942, 0.411, 6.499], [1.876, 0.917, 7.289], [9.86, 7.149, 9.143], [7.16, 2.486, 1.636], [4.524, 1.805, 0.805], [3.693, 5.941, 0.386], [3.78, 0.269, 5.768], [9.353, 3.958, 2.552], [1.834, 7.782, 0.611]], "Si": [[4.259, 9.552, 9.926], [6.419, 6.758, 3.408], [2.687, 6.868, 10.261], [3.487, 3.534, 6.932], [5.666, 2.625, 8.562], [0.997, 2.138, 7.936], [6.697, 7.947, 9.14], [5.585, 4.965, 8.417], [7.664, 9.301, 3.846], [7.007, 0.473, 5.088], [1.889, 9.423, 0.819], [3.506, 0.696, 7.324], [1.867, 3.283, 1.982], [0.933, 5.896, 5.298], [2.729, 4.246, 4.086], [8.45, 9.909, 7.62], [7.648, 8.767, 1.075], [9.13, 4.94, 3.885], [6.987, 0.011, 10.029], [0.656, 8.635, 6.685], [0.563, 1.953, 0.359], [9.981, 4.59, 1.066], [3.492, 0.867, 1.531], [3.302, 8.674, 7.897], [10.103, 3.825, 6.425], [4.412, 5.265, 1.641], [9.324, 7.277, 10.674]]}}, "run_times": ["melt and quench on the learned potential PET-MAD-S 1.6 (with VASP's single points, to correct its pressure), 6 runs (94 to 101 atoms): 7,857 to 9,629 s each on 4 vCPUs (AMD EPYC).", "r²SCAN+rVV10 relaxation in VASP, 6 runs (94 to 101 atoms): 279 to 1,200 s each on 16 vCPUs (AMD EPYC, Intel Xeon).", "r²SCAN response to a field in VASP, 4 runs (94 to 99 atoms): 1,143 to 1,733 s each on 16 vCPUs (AMD EPYC).", "r²SCAN+rVV10 force constants in VASP, 4 runs (94 to 99 atoms): 530 to 850 s each on 16 vCPUs (AMD EPYC).", "r²SCAN+rVV10 elastic constants in VASP, 6 runs (94 to 101 atoms): 706 to 1,287 s each on 16 vCPUs (AMD EPYC, Intel Xeon).", "HSE06 levels in VASP, 4 runs (94 to 99 atoms): 148 to 177 s each on 16 vCPUs (AMD EPYC, Intel Xeon).", "r²SCAN+U levels in VASP, 4 runs (94 to 99 atoms): 139 to 204 s each on 4 vCPUs (AMD EPYC).", "r²SCAN+U optical spectrum in VASP, 4 runs (94 to 99 atoms): 506 to 809 s each on 16 vCPUs (AMD EPYC, Intel Xeon)."]}